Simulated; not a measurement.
{"formula": "RbAgMnTe2", "space_group": "Cmme", "property": "relaxed structure and formation energy", "method": {"name": "r²SCAN+rVV10", "program": "dft"}, "notes": ["A learned potential took the relaxation's first steps, and DFT finished it. No distortion of lower symmetry was looked for, except any that an order of spins or orbitals brings, so the crystal may be unstable against one.", "The values with spin–orbit coupling rest on a further run, with no atom moved and the spins started along c. All the others leave it out.", "The hull is built from a list of measured and predicted phases of these elements, in the same method. Most of those were relaxed by a learned potential and then loosely by DFT, which in a few left the potential's cell as it was.", "In our tests the cohesive energies of 22 transition metals missed by 0.4 eV per atom on average, and a compound carries its elements' errors in proportion.", "The formation energy is relative to bcc Rb, fcc Ag, antiferromagnetic δ-Mn (lower in r²SCAN+rVV10 than its usual form) and trigonal Te.", "Our list of phases has no other structure of this formula, so none was compared.", "Its gap is called direct or indirect in the zone of the magnetic cell, which is twice as large as the crystal's primitive cell and folds its bands.", "Without a U, the gap in r²SCAN+rVV10 of a compound with moments on an open d shell can be several times too narrow.", "r²SCAN+rVV10 can choose the wrong magnetic order, or give one to a crystal that really has none."], "values": {"formation_energy_eV_per_atom": -0.688, "energy_above_hull_meV_per_atom": 41, "cohesive_energy_eV_per_atom": 3.18, "band_gap_eV": 1.93, "gap_is_direct": false, "least_direct_gap_eV": 2.1, "density_g_per_cm3": 5.22, "volume_Å3_per_atom": 32.02, "magnetic_order": "antiferromagnetic", "kind_of_order_is_decided_in_this_method": true, "net_moment_μB_per_formula_unit": 0.0, "formation_energy_with_spin_orbit_eV_per_atom": -0.68, "band_gap_with_spin_orbit_eV": 1.91, "dimensions_of_bonding": 3, "is_polar": false, "nearest_neighbours_Å": {"Ag–Te": 2.63, "Mn–Te": 2.74, "Rb–Te": 3.76}, "neighbours": {"Rb": "8 Te (4 at 3.76, 2 at 3.82 and 2 at 4.08 Å) [RbTe₈ cube]", "Ag": "2 Te at 2.63 Å (180° apart) and 2 Ag at 3.12 Å", "Mn": "4 Te at 2.74 Å and 2 Mn at 3.12 Å [MnTe₄ tetrahedron, angles 100 to 118°]", "Te": "1 Ag at 2.63 Å, 2 Mn at 2.74 Å and 4 Rb (2 at 3.76, 1 at 3.82 and 1 at 4.08 Å)"}, "shortest_distances_of_other_pairs_Å": {"Ag–Mn": 3.71}, "lowest_mixture_of_other_formulas": [{"formula": "Rb2Mn3Te4", "space_group": "Ibam", "share_of_atoms": 0.6, "formation_energy_eV_per_atom": -0.913, "structure_is_from": "the Materials Project"}, {"formula": "RbAg3Te2", "space_group": "C2/m", "share_of_atoms": 0.4, "formation_energy_eV_per_atom": -0.451, "structure_is_from": "the Materials Project"}], "energy_above_that_mixture_meV_per_atom": 41}, "structure": {"cell": {"a": 6.238, "b": 15.231, "c": 6.741}, "sites": [["Rb", "4g", 0, 0.25, 0.2316], ["Ag", "4c", 0, 0, 0], ["Mn", "4b", 0.25, 0, 0.5], ["Te", "8m", 0, 0.1151, 0.7091]], "relaxed_in": "r²SCAN+rVV10", "before_relaxation": {"source": "a calculated one from the Alexandria database", "space_group": "Cmme", "cell": {"a": 6.5, "b": 15.372, "c": 6.887}, "sites": [["Rb", "4g", 0, 0.25, 0.2376], ["Ag", "4c", 0, 0, 0], ["Mn", "4b", 0.25, 0, 0.5], ["Te", "8m", 0, 0.1133, 0.708]]}}, "notes_on_the_results": {"notes": ["Through its 4 Te, Mn shares edges with 2 Mn. That count leaves out Rb and Ag."], "on_the_method": {"known_error": "On compounds with a large volume per atom in our tests, it missed measured formation enthalpies by 0.06 eV per atom and volumes by 1.7% on average. Its competing phases and elements may have used any of our builds. Put on one zero, their energies agreed within 0.13 meV per atom in nine of ten, but about one magnetic run in fifty ended in another state."}}, "run_times": {"relaxation_and_ground_state": ["The learned potential PET-OMat, first guess at the structure, which DFT may not use (10 atoms): 8 s on 4 vCPUs (AMD EPYC).", "r²SCAN+rVV10 single point, 12 runs (spin-polarised): from 13 s (10 atoms, 36 k-points, light settings) to 39 s (20 atoms, 12 k-points, light settings) on 4 vCPUs (Intel Xeon), summing to 4.8 min.", "r²SCAN+rVV10 single point, 4 runs (spin-polarised): from 13 s (10 atoms, 120 k-points) to 23 s (20 atoms, 81 k-points) on 16 vCPUs (Intel Xeon), summing to 73 s.", "r²SCAN+rVV10 relaxation, 2 runs (spin-polarised): 18 s (10 atoms, 36 k-points, 6 steps) and 20 s (20 atoms, 16 k-points, 5 steps) on 16 vCPUs (Intel Xeon).", "r²SCAN+rVV10 single point with band energies, 4 runs (20 atoms, spin-polarised): from 16 s (12 k-points, bands at 11 k-points) to 48 s (81 k-points, bands at 32 k-points) on 16 vCPUs (Intel Xeon), summing to 1.8 min.", "r²SCAN+rVV10+SOC single point with band energies (20 atoms, 12 k-points, bands at 11 k-points): 55 s on 16 vCPUs (Intel Xeon).", "Together these used 93 vCPU-minutes."]}}